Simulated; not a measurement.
{"formula": "Ba3TiNb4O15", "space_group": "Pc", "property": "effective masses", "method": {"name": "r²SCAN without spin–orbit coupling or phonons, as the bare bands' conductivity masses, averaged over each edge's carriers at 300 K", "program": "The DFT code and BoltzTraP2 26.3.1", "known_error": "We have no test on bands as narrow as its holes', whose masses depend strongly on the functional, and whose real carriers often hop as small polarons, while in our tests the electrons' masses of 12 semiconductors were 8% off HSE06's."}, "notes": ["A carrier's mass is the harmonic mean over directions.", "The distance to the next band is the least at one k-point, among the states within 0.1 eV of the edge.", "Values are capped at 50 mₑ. A heavier mass is only rough, and the interpolation's noise can make it far too light.", "Coordinates of k are in the reciprocal axes of the conventional cell.", "The remaining notes are on the crystal's structure and ground state.", "The gap in r²SCAN is typically 20 to 30% too narrow, by our tests."], "values": {"electron_mass_mₑ": 1.4, "electron_masses_by_direction_mₑ": {"along a": 0.56, "along c": 4.7, "along b": 6.4}, "electron_density_of_states_mass_mₑ": 3.0, "effective_density_of_conduction_states_at_300_K_per_cm3": 1.3e+20, "conduction_bottom_at": "zone-boundary point k = (0, 0.5, 0)", "distance_to_the_next_conduction_band_eV": 0.0, "hole_mass_mₑ": 3.5, "hole_masses_by_direction_mₑ": {"along a": 1.2, "along c": "over 50", "along b": "over 50"}, "hole_density_of_states_mass_mₑ": 6.7, "effective_density_of_valence_states_at_300_K_per_cm3": 4.3e+20, "valence_top_at": "zone-boundary point k = (0.5, 0.5, 0)", "distance_to_the_next_valence_band_eV": 0.0}, "structure": {"cell": {"a": 4.03, "b": 12.575, "c": 12.589, "beta": 90}, "sites": [["Ba", "2a", 0, 0.0576, 0], ["Ba", "2a", 0.0042, 0.3999, 0.348], ["Ba", "2a", 0.987, 0.2473, 0.6518], ["Ti", "2a", 0.4637, 0.1746, 0.4456], ["Nb", "2a", 0.4665, 0.3258, 0.8743], ["Nb", "2a", 0.4734, 0.0363, 0.7373], ["Nb", "2a", 0.473, 0.4624, 0.5853], ["Nb", "2a", 0.555, 0.2472, 0.1595], ["O", "2a", 0.0068, 0.0404, 0.7277], ["O", "2a", 0.0073, 0.3275, 0.8594], ["O", "2a", 0.0083, 0.4579, 0.5735], ["O", "2a", 0.011, 0.2468, 0.1525], ["O", "2a", 0.0232, 0.1765, 0.4457], ["O", "2a", 0.5048, 0.2403, 0.9961], ["O", "2a", 0.5039, 0.3885, 0.719], ["O", "2a", 0.5058, 0.0312, 0.3723], ["O", "2a", 0.5055, 0.1814, 0.7899], ["O", "2a", 0.5074, 0.0919, 0.1472], ["O", "2a", 0.5077, 0.4039, 0.16], ["O", "2a", 0.508, 0.4656, 0.9357], ["O", "2a", 0.5081, 0.1081, 0.5815], ["O", "2a", 0.5091, 0.3227, 0.5081], ["O", "2a", 0.5125, 0.2521, 0.309]], "relaxed_in": "r²SCAN", "starting_structure": "a calculated one from the Alexandria database"}, "ground_state": {"method": "r²SCAN", "program": "dft", "energy_above_hull_meV_per_atom": 15, "magnetic_order": "none"}, "notes_on_the_results": {"notes": ["Holes, whose edge lies at the zone-boundary point k = (0.5, 0.5, 0): 1.17 mₑ along a, 91 along c and 490 along b, with a harmonic mean of 3.45. Their density-of-states mass, with all bands and valleys, is 6.69 mₑ. At the edge's own wavevector, the next band lies 0.02 eV lower. Among the states within 0.1 eV of the edge, that vertical distance falls to zero."]}, "run_times": {"this_property": ["r²SCAN single point with band energies, 6 runs (46 atoms, 20 k-points): from 22 s (bands at 1 k-point) to 5.9 min (bands at 320 k-points) on 16 vCPUs (Intel Xeon), summing to 21 min.", "BoltzTraP2, band interpolation and Boltzmann transport (46 atoms, 18 bands, 453 irreducible k-points): 5 s on 4 vCPUs (Intel Xeon).", "Together these used 5.7 vCPU-hours."]}}